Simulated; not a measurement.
{"formula": "Pd9AuSb2", "space_group": "P4/mmm", "property": "relaxed structure and formation energy", "method": {"name": "r²SCAN", "program": "dft", "known_error": "On alloys and other crystals with few anions or none in our tests, it missed measured formation enthalpies by 0.05 eV per atom and volumes by 1.5% on average. Its competing phases and elements may have used any of our builds. Put on one zero, their energies agreed within 0.13 meV per atom in nine of ten, but about one magnetic run in fifty ended in another state."}, "notes": ["A learned potential took the relaxation's first steps, and DFT finished it. No distortion of lower symmetry was looked for, except any that an order of spins or orbitals brings, so the crystal may be unstable against one.", "The values with spin–orbit coupling rest on a further run, with no atom moved. All the others leave it out.", "The hull is built from a list of measured and predicted phases of these elements, in the same method. Most of those were relaxed by a learned potential and then loosely by DFT, which in a few left the potential's cell as it was.", "In our tests the cohesive energies of 22 transition metals missed by 0.4 eV per atom on average, and a compound carries its elements' errors in proportion.", "The states at the Fermi level are averaged over about 0.1 eV.", "A label such as Pd1 counts that element's sites, in the structure's order.", "The formation energy is relative to fcc Pd (ferromagnetic in r²SCAN, unlike the real metal; the moments lower that metal by about 10 meV per Pd atom), fcc Au and rhombohedral Sb.", "Our list of phases has no other structure of this formula, so none was compared."], "values": {"formation_energy_eV_per_atom": -0.302, "energy_above_hull_meV_per_atom": 18, "cohesive_energy_eV_per_atom": 4.09, "band_gap_eV": 0.0, "states_at_fermi_level_per_eV_per_atom": 0.46, "unenhanced_sommerfeld_coefficient_mJ_per_K2_per_mol_of_atoms": 1.08, "density_g_per_cm3": 12.1, "volume_Å3_per_atom": 15.99, "magnetic_order": "none", "formation_energy_with_spin_orbit_eV_per_atom": -0.298, "band_gap_with_spin_orbit_eV": 0.0, "states_at_fermi_level_with_spin_orbit_per_eV_per_atom": 0.44, "dimensions_of_bonding": 3, "is_polar": false, "nearest_neighbours_Å": {"Pd–Sb": 2.74, "Pd–Pd": 2.8, "Pd–Au": 2.83}, "neighbours": {"Pd1": "4 Au at 2.83 Å and 8 Pd at 2.83 Å [cuboctahedron]", "Pd2": "8 Pd (4 at 2.80 and 4 at 2.83 Å) and 4 Sb at 2.91 Å [cuboctahedron]", "Pd3": "8 Pd (4 at 2.80 and 4 at 2.85 Å) and 4 Sb at 2.83 Å [cuboctahedron]", "Pd4": "2 Sb at 2.74 Å, 8 Pd (6 at 2.83 and 2 at 2.85 Å) and 2 Au at 2.83 Å [cuboctahedron]", "Au": "12 Pd at 2.83 Å [cuboctahedron]", "Sb": "12 Pd (4 at 2.74, 4 at 2.83 and 4 at 2.91 Å) [cuboctahedron]"}, "shortest_distances_of_other_pairs_Å": {"Au–Sb": 3.88}, "lowest_mixture_of_other_formulas": [{"formula": "Pd5Sb", "space_group": "C2/m", "share_of_atoms": 0.517, "formation_energy_eV_per_atom": -0.315, "structure_is_by_analogy": true}, {"formula": "Pd5Au2Sb", "space_group": "I4/mmm", "share_of_atoms": 0.333, "formation_energy_eV_per_atom": -0.273, "structure_is_from": "Alexandria"}, {"formula": "Pd20Sb7", "space_group": "R-3", "share_of_atoms": 0.15, "formation_energy_eV_per_atom": -0.439, "structure_is_from": "the Materials Project"}], "energy_above_that_mixture_meV_per_atom": 18}, "structure": {"cell": {"a": 4.002, "c": 11.98}, "sites": [["Pd", "1a", 0, 0, 0], ["Pd", "2e", 0, 0.5, 0.5], ["Pd", "2g", 0, 0, 0.3369], ["Pd", "4i", 0, 0.5, 0.1675], ["Au", "1c", 0.5, 0.5, 0], ["Sb", "2h", 0.5, 0.5, 0.3239]], "relaxed_in": "r²SCAN", "before_relaxation": {"source": "a calculated one from the Alexandria database", "space_group": "P4/mmm", "cell": {"a": 4.035, "c": 12.121}, "sites": [["Pd", "1a", 0, 0, 0], ["Pd", "2e", 0, 0.5, 0.5], ["Pd", "2g", 0, 0, 0.3373], ["Pd", "4i", 0, 0.5, 0.1678], ["Au", "1c", 0.5, 0.5, 0], ["Sb", "2h", 0.5, 0.5, 0.3244]]}}, "notes_on_the_results": {"notes": ["The relaxed crystal is itself among the listed phases, one from Alexandria.", "No lower state came from starting with parallel or opposed spins."]}, "run_times": {"relaxation_and_ground_state": ["The learned potential PET-MAD, first guess at the structure, which DFT may not use (12 atoms): 14 s on 4 vCPUs (AMD EPYC).", "r²SCAN single point, 9 runs (12 atoms): from 10 s (243 k-points, light settings) to 22 s (243 k-points, spin-polarised, light settings) on 4 vCPUs (AMD EPYC), summing to 2.4 min.", "r²SCAN single point, 3 runs (24 atoms, spin-polarised, light settings): from 16 s (98 k-points) to 24 s (128 k-points) on 16 vCPUs (AMD EPYC), summing to 59 s.", "r²SCAN relaxation (12 atoms, 196 k-points, 5 steps): 8 s on 16 vCPUs (AMD EPYC).", "r²SCAN single point with band energies (12 atoms, 256 k-points, bands at 115 k-points): 14 s on 16 vCPUs (AMD EPYC).", "r²SCAN single point with density of states (12 atoms, 147 k-points, 1,176-point k-mesh for the density of states): 12 s on 16 vCPUs (AMD EPYC).", "r²SCAN+SOC single point with density of states (12 atoms, 147 k-points, 1,176-point k-mesh for the density of states): 34 s on 16 vCPUs (AMD EPYC).", "Together these used 44 vCPU-minutes."]}}